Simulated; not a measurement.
{"series": "Splitting the dimer of SiZ2, in the gas", "what_changes": "the ligand Z", "about": "These values are gathered from the members' own records, and the series may have further members that aren't given here. A pair of members is compared in the methods that have both. The methods disagree on it if two put it in opposite orders, each by more than any stated margin, and it's otherwise too close to tell if one is within that margin. Signs are counted likewise. A percentage is null where the mean size is within the margin. Agreement between methods doesn't show that they're right.", "quantities": [{"quantity": "the reaction's enthalpy at 298 K, in kJ/mol", "methods_and_checks": ["Single points, in Gaussian bases, on PBE0-D3(BJ) structures, with shared vibrational and spin–orbit terms. CCSD(T) is in a triple-zeta basis, with MP2's correction to quadruple zeta. A member may never have been made. The check that follows covers only the members that are marked as within it. On 20 measured enthalpies of splitting dimers (halides of Li, Na, K, Al, Ga, In, Sn and Fe, and Al2Me6), ωB97M-V is off by a mean of 5 kJ/mol (3.1%), and passes the marks that were set beforehand."], "members": [{"member": "SiH2 (Z = H)", "note": "The dimer is held by a bond between its centres, with no bridge.", "ωB97M-V": 234.8, "PBE0-D3(BJ)": 282.6, "r²SCAN-D4": 295.8, "ωB97M(2)": 244.4, "CCSD(T)": 252.1}, {"member": "SiMe2 (Z = Me)", "note": "The dimer is held by a bond between its centres, with no bridge.", "ωB97M-V": 202.9, "PBE0-D3(BJ)": 249.4, "r²SCAN-D4": 257.0, "ωB97M(2)": 213.8, "CCSD(T)": 219.2}, {"member": "SiF2 (Z = F)", "note": "The dimer is held by a bond between its centres, with no bridge.", "ωB97M-V": -5.7, "PBE0-D3(BJ)": 33.7, "r²SCAN-D4": 48.1, "ωB97M(2)": -4.4, "CCSD(T)": 9.8}, {"member": "SiCl2 (Z = Cl)", "note": "The dimer is held by a bond between its centres, with no bridge.", "ωB97M-V": 76.1, "PBE0-D3(BJ)": 105.0, "r²SCAN-D4": 103.2, "ωB97M(2)": 83.2, "CCSD(T)": 89.0}], "agreement": {"margin": 4.0, "all methods": {"on_each_member's_sign": {"agree": 3, "disagree": 1}, "on_each_pair's_order": {"agree": 6, "disagree": 0}}, "PBE0-D3(BJ) against ωB97M-V": {"on_each_member's_sign": {"agree": 3, "disagree": 1}, "on_each_pair's_order": {"agree": 6, "disagree": 0}, "mean_difference": 40.7, "mean_absolute_difference_as_percent_of_the_mean_size": 31.3, "mean_absolute_difference_in_changes_between_members_as_percent_of_their_mean_size": 7.5}, "r²SCAN-D4 against ωB97M-V": {"on_each_member's_sign": {"agree": 3, "disagree": 1}, "on_each_pair's_order": {"agree": 6, "disagree": 0}, "mean_difference": 49.0, "mean_absolute_difference_as_percent_of_the_mean_size": 37.7, "mean_absolute_difference_in_changes_between_members_as_percent_of_their_mean_size": 12.0}, "ωB97M(2) against ωB97M-V": {"on_each_member's_sign": {"agree": 4, "disagree": 0}, "on_each_pair's_order": {"agree": 6, "disagree": 0}, "mean_difference": 7.23, "mean_absolute_difference_as_percent_of_the_mean_size": 5.6, "mean_absolute_difference_in_changes_between_members_as_percent_of_their_mean_size": 3.7}, "CCSD(T) against ωB97M-V": {"on_each_member's_sign": {"agree": 3, "disagree": 1}, "on_each_pair's_order": {"agree": 6, "disagree": 0}, "mean_difference": 15.5, "mean_absolute_difference_as_percent_of_the_mean_size": 11.9, "mean_absolute_difference_in_changes_between_members_as_percent_of_their_mean_size": 1.7}}}]}